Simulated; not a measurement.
{"formula": "Cs3Ca2At2Br5", "space_group": "I4/mmm", "property": "refractive index and optical absorption", "method": {"name": "r²SCAN with spin–orbit coupling, by independent particles, with the shift that would give HSE06's gap without the coupling, and without excitons, local fields or phonons", "program": "dft", "known_error": "In our tests it missed 15 measured gaps of compounds of Tl, Pb or Bi by 0.4 eV on average, mostly too low, and eight refractive indices were 4% too high."}, "notes": ["Each transition is smeared by 0.1 eV, which limits how well an onset is placed.", "The onsets rest on HSE06's gap, which is too narrow in such halides, and leave out excitons, which lower a real edge and so take back part of that error. In our tests on five, that gap lay from 1.5 eV under the measured edge of absorption to 0.3 above it.", "The remaining notes are on the crystal's structure and ground state.", "Nearly all the compounds of At from which the hull is built are copies of like elements' compounds, so a missing competing phase is likelier than usual.", "Spin–orbit coupling, left out unless a result names it, is strong in At. In our r²SCAN tests it raised four astatides' formation energies by 0.2 eV per At atom, lowered KAtF₄'s by as much, and narrowed the astatides' gaps by up to 0.9 eV.", "The gap in r²SCAN+rVV10 is typically 20 to 30% too narrow, by our tests.", "With spin–orbit coupling a gap in r²SCAN+rVV10 is usually too narrow, so it needn't be nearer the real one than the gap without."], "structure": {"cell": {"a": 5.669, "c": 30.47}, "sites": [["Cs", "2a", 0, 0, 0], ["Cs", "4e", 0, 0, 0.1741], ["Ca", "4e", 0, 0, 0.4064], ["At", "4e", 0, 0, 0.3018], ["Br", "2b", 0, 0, 0.5], ["Br", "8g", 0, 0.5, 0.0901]], "relaxed_in": "r²SCAN+rVV10", "starting_structure": "a guess, made by putting other elements into another crystal's structure, with its cell estimated from like compounds, by learned potentials and a fit to DFT's volumes"}, "values": {"refractive_index_at_long_wavelengths": 1.81, "electronic_permittivity": 3.29, "refractive_index_at_589_nm": 1.86, "refractive_index_at_589_nm_by_polarisation": {"across c": 1.85, "along c": 1.89}, "birefringence_at_long_wavelengths": 0.027, "birefringence_at_589_nm": 0.033, "abbe_number": 22, "onset_of_direct_absorption_at_1_per_μm_eV": 3.99, "onset_above_band_gap_eV": 0.11, "onset_of_direct_absorption_at_10_per_μm_eV": 4.62, "direct_absorption_at_589_nm_per_μm": 0, "efficiency_of_an_ideal_solar_cell_0.5_μm_thick_by_direct_absorption_percent": 0.1}, "ground_state": {"method": "r²SCAN+rVV10", "program": "dft", "energy_above_hull_meV_per_atom": 0, "magnetic_order": "none"}, "notes_on_the_results": {"notes": ["Every transition is moved up by 0.30 eV, which without the coupling would make the least direct gap 4.66 eV, as in HSE06. The coupling narrows r²SCAN's least direct gap by 0.78 eV, to 3.57 eV, which the shift makes 3.87 eV. It narrows r²SCAN's band gap by 0.78 eV, and the same change turns the 4.66 eV in HSE06 into 3.87 eV.", "Some polarisation reaches 1 per μm at 3.93 eV, and at 4.13 eV all of them do, a spread of 0.20 eV. By axis, it is first reached at 3.93 eV across c and 4.13 eV along c.", "Up to 11 eV, the mean ε₂, smoothed by 0.1 eV, has peaks of 4.0 at 7.1 eV and 3.6 at 8.9 eV.", "Without the coupling, by the same functional and shift, absorption would reach 1 per μm at 4.70 eV, which is 0.04 eV above its band gap of 4.66 eV; the spread between polarisations would be 0.20 eV; the index at 589 nm would be 1.84; the Abbe number would be 26.1; a film's efficiency would be 0.0%."]}, "run_times": {"this_property": ["r²SCAN single point, 2 runs (12 atoms): 13 s (25 k-points) and 26 s (100 k-points) on 4 vCPUs (Intel Xeon).", "r²SCAN single point with band energies, 2 runs (12 atoms, 25 k-points): 25 s (bands at 9 k-points) and 45 s (bands at 26 k-points) on 4 vCPUs (Intel Xeon).", "HSE06 single point with band energies (12 atoms, 25 k-points, bands at 4 k-points): 29 s on 16 vCPUs (Intel Xeon).", "r²SCAN+SOC single point with band energies (12 atoms, 25 k-points, with a search for the band edges over many further k-points): 3.5 min on 16 vCPUs (Intel Xeon).", "r²SCAN+SOC single point with independent-particle optics (12 atoms, 25 k-points, 1,600-point k-mesh for the optics, 184 empty bands): 37 min on 32 vCPUs (Intel Xeon).", "r²SCAN single point with independent-particle optics (12 atoms, 25 k-points, 1,600-point k-mesh for the optics, 92 empty bands): 2.8 min on 16 vCPUs (Intel Xeon).", "r²SCAN single point with independent-particle optics (12 atoms, 49 k-points, 92 empty bands, k·p interpolation between the k-points): 6.2 min on 4 vCPUs (Intel Xeon).", "Together these used 22 vCPU-hours."]}}